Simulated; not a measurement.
{"fragment": "Ti(N(CH3)2)Cl2", "formula": "TiC2H6NCl2", "face": "C49-TiSi₂(021)", "about": "Part of a network of reactions for the thermal atomic layer deposition of TiSi2 on itself. The slab was cut from the crystal at rev-vdW-DF2's lattice (a = 3.537, b = 13.585, c = 3.572 Å), and is 8.6 Å thick, with its lowest 56% of atoms held and Si outermost. In rev-vdW-DF2 it had the lowest surface energy, by only 0.1%, of 34 endings of 9 low-index faces that aren't polar, each in its smallest cell, at chemical potentials midway between those of the film's equilibria with its two neighbouring solids. In rev-vdW-DF2's tests of this slab with Cl, CO and an adatom, a finer k-mesh than the energies' moved an energy of adsorption by up to 0.010 eV (0.7%), a wider cell (where the site was the same) by 0.01 eV (0.8%), and more held layers by 0.04 eV (3.3%), where the percentages are of those energies' mean size. By rev-vdW-DF2's static energies this ending would take up more Si even at the film's Si-poor limit, so a lone fragment here binds to a face that would probably be partly covered. The solid TiSi2 of a cycle's reactions is the usual form, against which this one's static energy is -0.015 eV an atom in rev-vdW-DF2. The film is taken to be this form of the crystal, though it may grow in another, or be amorphous.", "method": "Plane-wave PAW DFT. rev-vdW-DF2 made the structures and vibrations, from starts that learned potentials proposed, and r²SCAN+rVV10, optB88-vdW and RPBE are single points on those structures. optB88-vdW is close kin to rev-vdW-DF2, so their agreement shows little, and RPBE has no dispersion, so it binds large fragments too weakly. A star marks what is adsorbed. Each fragment is alone in its cell on a clean face, where a film that grows is crowded and rough. Energies are electronic, with no zero-point energy unless they say so. The slab is Ti30Si60, with its lowest 50 atoms held, in a cell of 1.36 nm² by 25 Å, with a dipole correction. Its k-mesh is 2×2 shifted for structures and 3×3 for energies, which are extrapolated from a Gaussian smearing of 0.2 eV. Each energy had a search for lower electronic states. rev-vdW-DF2's also tested for a magnet, and the other methods have spin only where it found one. Free molecules and solids were relaxed in rev-vdW-DF2 too, in cells and meshes of their own, and each method has one cutoff for them and the slab. Atoms count as bonded within 1.22 times the sum of their covalent radii plus 0.1 Å, and hollows of different stacking aren't told apart. Wavenumbers are with the slab held still, so by the reduced mass the stretch of a bond to one of its atoms is too low, by up to about half where that atom is much the lighter.", "search": "The learned potential PET-MAD relaxed 112 starts, which were made by docking it at random sites. It then tried 96 changes to the lowest. Another learned potential relaxed 144 more starts. DFT relaxed 5 of the proposed structures.", "known_errors": ["Against 9 binding energies of H, O and small molecules on Ru, Rh and Ir, derived from measurements, the mean absolute error was 0.33 eV (29% of the mean size) in rev-vdW-DF2, 0.49 (43%) in r²SCAN+rVV10, 0.33 (29%) in optB88-vdW and 0.29 (25%) in RPBE. In rev-vdW-DF2, all of them were too strong. RPBE's error is mostly that of NH₃ and two alkanes, which it binds too weakly or not at all. In rev-vdW-DF2, 7 differences between them of over 0.2 eV (0.61 on average) were 25% off, and 100% had the right sign. So rev-vdW-DF2 missed our pass mark (0.2 eV and 25%, with differences under 50% off and 85% right in sign). Trends between faces are barely tested. No measured case had a halogen, a precursor or a large ligand, or was on Mo or a compound.", "In all 26 whole reactions that were checked against tabulated enthalpies (of metal halides, carbonyls and RuO₄), all four methods put the way from the gaseous precursor to the film too far uphill, by a mean 1.6 to 1.9 eV a molecule (47% to 57% of the mean size). Their spread doesn't show this error, and how it's shared among the steps is unknown.", "A random 75 early fragments were searched again, about three times as hard and from another seed. In rev-vdW-DF2 that found a state over 0.1 eV lower (3% of a mean formation energy) in 6 of them, by at most 0.8 eV. The larger ones among them had had about 50 to 65 starts on PET-MAD, where later ones have 112."], "first_starts_that_became_something_else_on_PET-MAD": {"Ti(N(CH3)2)Cl* + Cl*": 6}, "formation_energy_eV": {"reaction": "Ti(solid) + 2 CH4(g) + NH3(g) + 2 HCl(g) → Ti(N(CH3)2)Cl2* + 3.5 H2(g)", "rev-vdW-DF2": -2.66, "r²SCAN+rVV10": -2.76, "optB88-vdW": -2.93, "RPBE": -1.07, "range": "1.86 eV, 79% of their mean size (0.27 eV without RPBE)", "signs": "agree"}, "in_rev-vdW-DF2": {"bonded": "Ti to 2 Si; N to 1 Si", "bonds_to_the_slab_Å": {"Ti1–Si(s)": [2.49, 2.71], "N6–Si(s)": [1.9]}, "own_bonds_Å": {"Ti1–N6": 2.12, "C2–N6": 1.48, "N6–C7": 1.48, "Ti1–Cl11": 2.22, "Ti1–Cl12": 2.22}, "bader_charge_e": -0.17, "bader_charges_e": {"Ti1": 1.62, "C2": 0.29, "N6": -1.38, "C7": 0.29, "Cl11": -0.57, "Cl12": -0.57}, "work_function_eV": {"clean": 4.95, "with_it": 4.69}, "largest_move_of_a_slab_atom_Å": 0.21, "poses_and_their_eV_above_it_on_the_structures_mesh": [["Ti to 2 Si and 2 Ti; N to 1 Si; Cl to 2 Ti", 0.0], ["Ti to 2 Si; N to 1 Si", 0.0], ["Ti to 4 Si and 2 Ti; N to 1 Si; Cl to 1 Ti", 0.01], ["Ti to 2 Si and 1 Ti; N to 1 Si; Cl to 1 Si and 1 Ti", 0.04], ["Ti to 4 Si and 1 Ti; N to 1 Si; Cl to 1 Si", 0.25]], "structure_Å": "Ti1 0.00 0.00 1.75; C2 -2.63 -1.19 2.75; H3 -3.37 -2.01 2.65; H4 -2.44 -1.00 3.82; H5 -3.05 -0.28 2.31; N6 -1.37 -1.58 2.08; C7 -0.82 -2.78 2.76; H8 0.13 -3.07 2.31; H9 -1.53 -3.62 2.65; H10 -0.66 -2.56 3.82; Cl11 -0.88 1.75 2.78; Cl12 1.86 -0.64 2.78; Si(s) 0.88 1.00 -0.35; Si(s) -1.46 -1.68 0.19"}, "run_times": ["a search for a fragment's poses with the learned potential PET-MAD (102 atoms): 1,368 s on 16 vCPUs (Intel Xeon).", "relaxations with a learned potential, and not DFT (102 atoms): 21 s on one shared H100.", "rev-vdW-DF2 relaxation of a slab, 6 runs (90 to 102 atoms): 52 to 558 s each on 16 vCPUs (AMD EPYC, Intel Xeon).", "rev-vdW-DF2 single point on a slab, with a search for lower electronic states, 4 runs (90 to 102 atoms): 31 to 832 s each on 16 vCPUs (AMD EPYC, Intel Xeon).", "r²SCAN+rVV10 single point on a slab, with a search for lower electronic states, 2 runs (90 to 102 atoms): 119 to 203 s each on 16 vCPUs (AMD EPYC).", "optB88-vdW single point on a slab, with a search for lower electronic states, 2 runs (90 to 102 atoms): 33 to 90 s each on 16 vCPUs (AMD EPYC, Intel Xeon).", "RPBE single point on a slab, with a search for lower electronic states, 2 runs (90 to 102 atoms): 39 to 44 s each on 16 vCPUs (AMD EPYC).", "rev-vdW-DF2 force constants of an adsorbate by finite differences in the DFT code, 2 runs (102 atoms): 561 to 983 s each on 16 vCPUs (AMD EPYC, Intel Xeon)."]}